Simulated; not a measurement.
{"formula": "RbCuI2Cl6", "space_group": "P-1", "property": "electric field gradients and quadrupole couplings", "method": {"name": "r²SCAN+rVV10", "program": "dft", "known_error": "In our tests on 74 crystals, 83 quadrupole couplings of various elements lay typically 10% from the measured ones, and within 25% four times in five, though small ones can be far off."}, "notes": ["The gradients are for atoms at rest. Vzz is the tensor's principal value of largest size. A coupling is the size of eQVzz/h, for the isotope's tabulated quadrupole moment Q (Stone, IAEA, INDC(NDS)-0833, 2021). A site's number counts its element's sites in the structure's order.", "Spin–orbit coupling is left out, which can move the gradients at and beside I. In our tests it moved some heavy elements' by next to nothing, and Bi's in Bi₂Se₃ by over half.", "The remaining notes are on the crystal's structure and ground state.", "r²SCAN+rVV10 puts Cu's and Ag's filled d levels too high, so such a compound's gap is typically 1 to 2 eV too narrow, and can close."], "caution": "The crystal's structure or ground state is in some doubt; see the notes after the results.", "values": {"sites": {"Rb": {"Vzz_1e21_V_per_m2": 2.47, "asymmetry": 0.45, "isotope": "87Rb", "quadrupole_coupling_size_MHz": 7.98, "highest_NQR_line_MHz": 4.13}, "Cu": {"Vzz_1e21_V_per_m2": -13.5, "asymmetry": 0.23, "Vzz_axis": "at 89° to its shortest bond (to Cl)", "isotope": "63Cu", "quadrupole_coupling_size_MHz": 71.7, "highest_NQR_line_MHz": 36.1}, "I": {"Vzz_1e21_V_per_m2": 171, "asymmetry": 0.22, "isotope": "127I", "quadrupole_coupling_size_MHz": 2843, "highest_NQR_line_MHz": 845}, "Cl1": {"Vzz_1e21_V_per_m2": 26.8, "asymmetry": 0.06, "isotope": "35Cl", "quadrupole_coupling_size_MHz": 53.0, "highest_NQR_line_MHz": 26.5}, "Cl2": {"Vzz_1e21_V_per_m2": 20.8, "asymmetry": 0.67, "isotope": "35Cl", "quadrupole_coupling_size_MHz": 41.2, "highest_NQR_line_MHz": 22.1}, "Cl3": {"Vzz_1e21_V_per_m2": 24.4, "asymmetry": 0.11, "isotope": "35Cl", "quadrupole_coupling_size_MHz": 48.3, "highest_NQR_line_MHz": 24.2}}}, "structure": {"cell": {"a": 7.499, "b": 7.054, "c": 7.447, "alpha": 119.1, "beta": 112.32, "gamma": 90.48}, "sites": [["Rb", "1a", 0, 0, 0], ["Cu", "1e", 0.5, 0.5, 0], ["I", "2i", 0.1362, 0.6996, 0.3416], ["Cl", "2i", 0.1326, 0.3125, 0.5505], ["Cl", "2i", 0.3815, 0.7787, 0.196], ["Cl", "2i", 0.3999, 0.2874, 0.0937]], "relaxed_in": "r²SCAN+rVV10", "starting_structure": "a calculated one from the Alexandria database"}, "ground_state": {"method": "r²SCAN+rVV10", "program": "dft", "energy_above_hull_meV_per_atom": 102, "magnetic_order": "none"}, "notes_on_the_results": {"notes": ["By Löwdin's projections, Cu's d orbitals hold 9.40 electrons, and dxy + dx²−y² − (dxz + dyz)/2 − dz² is −0.53, with z along the axis of Vzz. These counts move charge from anions to cations, so they compare only between sites with like neighbours, and to about 0.03 electron. A positive imbalance makes Vzz more positive, but uneven p orbitals, which aren't counted, often outweigh it.", "The remaining notes are on the crystal's structure and ground state.", "The crystal's relaxation moved far from the starting structure.", "Started from a learned potential's guess instead, DFT relaxes the crystal into another form, with space group P-1 and 30.82 Å³ per atom, which is 4 meV per atom lower."]}, "run_times": {"this_property": ["r²SCAN+rVV10 single point with electric field gradients (10 atoms, 144 k-points): 10 s on 16 vCPUs (Intel Xeon).", "r²SCAN+rVV10 single point (10 atoms, 144 k-points): 18 s on 16 vCPUs (Intel Xeon).", "Together these used 7.5 vCPU-minutes."]}}